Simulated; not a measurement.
{"formula": "Rb2SnBr6", "space_group": "Fm-3m", "property": "an insulator's gap by self-consistent GW, with excitons in the screening", "method": {"name": "QSGW with the vertex, starting from the crystal as relaxed in r²SCAN+rVV10", "program": "VASP 6.6.1; our DFT code", "as_run": ["QSGW with the vertex, by VASP on top of our DFT code's G₀W₀, on the structure that r²SCAN+rVV10 relaxed in our DFT code, without spin–orbit coupling or phonons. Starting from HSE06, the levels and orbitals are iterated in both G and the screening, first plainly and then with the attraction between electrons and holes in the screening."], "by_quantity": ["band gap, least direct gap: QSGW with the vertex"], "in_general": "Quasiparticle self-consistent GW, with a vertex that adds the attraction between electrons and holes to its screening, and so removes most of plain QSGW's excess. A like method missed measured gaps by 0.3 eV on average over 101 crystals (Großmann and colleagues, 2025). Spin–orbit coupling and phonons, which both narrow gaps, are left out. Our DFT code calculates the first step and VASP the further cycles. Our own scripts extrapolate the first step in plane waves and k-points, add the cycles' change, corrected for their coarse mesh, and interpolate onto denser bands.", "caveats": ["The vertex's step is from 4 k-points, with 37 filled bands and 67 empty ones. The numerical error is about ±0.25 eV, its largest part from the vertex's bands and cycles."]}, "notes": ["QSGW with the vertex, by VASP on top of our DFT code's G₀W₀, on the structure that r²SCAN+rVV10 relaxed in our DFT code, without spin–orbit coupling or phonons. Starting from HSE06, the levels and orbitals are iterated in both G and the screening, first plainly and then with the attraction between electrons and holes in the screening.", "The attraction between electrons and holes makes the electrons screen more strongly, and that is what narrows the gap."], "values": {"band_gap_by_QSGW_with_the_vertex_in_eV": 3.75, "least_direct_gap_by_QSGW_with_the_vertex_in_eV": 3.78}, "structure": {"cell": {"a": 10.588}, "sites": [["Rb", "8c", 0.25, 0.25, 0.25], ["Sn", "4a", 0, 0, 0], ["Br", "24e", 0.2468, 0, 0]], "relaxed_in": "r²SCAN+rVV10", "starting_structure": "a calculated one from the Materials Project"}, "notes_on_the_results": {"notes": ["Band gap by QSGW with the vertex: 3.75 eV, indirect, from a point near k = (0.33, 0, 0) to Γ. At their nearest, the two edges' k-points lie 0.20 Å⁻¹ apart. The least direct gap is 3.78 eV, at Γ. Here k is in the reciprocal axes of the conventional cell.", "Between the two edge states HSE06 gives a gap of 2.23 eV, one step of GW from it gives 3.71, QSGW gives 4.26 and QSGW with the vertex gives 3.75.", "Spin–orbit coupling narrows r²SCAN's gap by 0.09 eV, which isn't included."], "on_the_method": {"uncertainty_of_the_calculation": {"band gap": "0.25 eV"}}}, "run_times": {"this_calculation": ["Our DFT code, G₀W₀@HSE06 quasiparticle energies with their ground state, 2 runs (9 atoms, 711 bands, 100 eV screening cutoff): 34 s (2×2×2 k-mesh) and 39 s (16 k-points) on 4 vCPUs (AMD EPYC).", "Our DFT code, G₀W₀@r²SCAN quasiparticle energies with their ground state, 3 runs (9 atoms, 4 k-points): from 8 s (711 bands, 100 eV screening cutoff) to 38 s (1,499 bands, 165 eV screening cutoff) on 4 vCPUs (AMD EPYC), summing to 61 s.", "Our DFT code, G₀W₀@r²SCAN quasiparticle energies with their ground state (9 atoms, 4 k-points, 2,896 bands, 260 eV screening cutoff): 2.2 min on 16 vCPUs (Intel Xeon).", "Our DFT code, r²SCAN+rVV10 single point with band energies (9 atoms, 3×3×3 k-mesh, bands at 1 k-point): 4 s on 4 vCPUs (AMD EPYC).", "Our DFT code, r²SCAN single point, 2 runs (9 atoms): 6 s (3×3×3 k-mesh) and 6 s (5×5×5 k-mesh) on 4 vCPUs (AMD EPYC).", "Our DFT code, r²SCAN single point with band energies, 2 runs (9 atoms, 3×3×3 k-mesh): 4 s (bands at 2 k-points) and 7 s (bands at 20 k-points) on 4 vCPUs (AMD EPYC).", "Our DFT code, r²SCAN+SOC single point with band energies (9 atoms, 3×3×3 k-mesh, with a search for the band edges over many further k-points): 8 s on 16 vCPUs (Intel Xeon)."]}}